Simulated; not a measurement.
{"property": "how strain changes a hop's barrier", "host": "WC-type TaN", "formula": "TaN", "defect": "Mo on a site of Ta paired with a vacancy of Ta", "symbol": "Mo_Ta–v_Ta", "method": "Plane-wave PAW DFT, in a supercell of 96 sites with 5×5×4 k-points, Methfessel–Paxton smearing of 0.2 eV and the defect's own symmetry, at 0 K and without vibrations, dispersion or spin–orbit coupling. The starts are the lowest form and the highest saddle of the lowest path for long-range travel that a search with elastic bands had found in r²SCAN, without strain and with an older build. That path keeps the vacancy within 4.2 Å of the guest. PBEsol relaxed the atoms to 0.005 eV/Å without strain, and to 0.01 at each strain of the series. The saddle, to twice those forces, came from a minimum-mode search on 2×2×2 k-points that tested its curvature and order once but not its ends, and was mostly followed by relaxations across that mode and our own Newton steps along it. r²SCAN and RPBE each moved the atoms again, without strain. Each method has its own lattice and elastic constants, and its cutoff's middle is 510 eV in PBEsol, 570 eV in r²SCAN and 510 eV in RPBE. Each relaxed cell was searched for lower electronic states of that symmetry. A strained one starts from the unstrained structure and magnetic order, so another form may come lower under strain. Dipoles come from the stress less the perfect supercell's, averaged over the defect's own symmetry.", "known_error": "This kind missed its check against measurements. The main methods missed five measured migration volumes, all small and four of them in metals, by 93% of their mean size on average, and one in its sign. PBEsol came within 15% on average of ten activation volumes of diffusion in Cu, Ag, Au and Al, but those are mostly the vacancy's formation. Five interstitials' anisotropies at rest in bcc metals came within 4% on average, though four were measured only as one range. No compound or saddle's anisotropy was checked. The k-mesh suits the barrier and the migration volume, in which its error mostly cancels, but is coarse for each state's own relaxation volume and dipole. ", "definitions": "Strain and stress are positive in tension. The conventional cell's a lies along x and its b in the plane of x and y, and tensors are listed as xx, yy, zz, yz, xz and xy. The elastic dipole is minus the formation energy's slope in the strain, with the atoms' chemical potentials fixed. The relaxation volume is that energy's slope in the pressure, where 1 Å³ is 6.24 meV/GPa. It's the crystal's change of volume at a fixed number of sites. An atom's listed neighbours are only its nearest, and may leave out bonds that are over about a tenth longer. So these volumes and the series leave out the new site that a vacancy's atom may take elsewhere, which its formation volume and enthalpy would include. The barrier is the saddle's energy over the lowest form's, which needn't lie beside it, and leaves out the defect's formation. The migration dipole is the saddle's less the mean over the lowest form's orientations, and a positive migration volume means that pressure raises the barrier. Under biaxial strain the crystal is a film on the named plane with a free face, and under uniaxial stress a bar along the named direction with free sides, both by linear elasticity. Slopes are for the printed orientation under each equivalent plane or direction. The series takes at each sign the one that lowers the energy most, as if the defect could turn, and does so for the form and the saddle separately, so it gives the easiest copy of this hop, which needn't be enough for long-range travel. The barrier's slopes hold only while a strain splits the lowest form's orientations by less than kT.", "notes": ["In this host the slopes under biaxial strain or uniaxial stress may depend on the k-mesh. In three of eight repeats on a finer k-mesh in non-cubic metals, a single defect's slope under biaxial strain or uniaxial stress moved by 12 to 17%, while its volume held.", "Another form lay within 0.15 eV of the lowest, and could fall below it under strain.", "Another path's top lay within 0.15 eV of this saddle, and could come lower under strain.", "The series changes the barrier by more than the margin at which the search met another saddle on this path. No such rival was strained, so at the larger strains this needn't be the barrier to travel.", "Without strain, one such path runs only within one plane, or any equivalent one, and the search found none as low that spreads further."], "host_crystal": {"space_group": "P-6m2", "a_b_c_Å": {"PBEsol": [2.924, 2.924, 2.871], "r²SCAN": [2.936, 2.936, 2.885], "RPBE": [2.964, 2.964, 2.913]}, "volume_per_atom_Å3": {"PBEsol": 10.63, "r²SCAN": 10.77, "RPBE": 11.08}, "bulk_modulus_GPa": {"PBEsol": 359, "r²SCAN": 356, "RPBE": 319}, "elastic_constants_in_PBEsol_GPa": {"C11": 666, "C12": 216, "C13": 156, "C33": 852, "C44": 254, "C66": 225}}, "lowest_form": {"structure_in_PBEsol": {"point_group_within_0.04_Å": "1", "in_words": "One Mo has 6 N at 2.13 to 2.22 Å, and lies on a site of Ta, which in the perfect crystal has 6 neighbours at a mean 2.22 Å. A site of Ta, which in the perfect crystal has 6 neighbours at a mean 2.22 Å, is empty, with 6 N at 2.31 to 2.33 Å from its middle.", "nearest_atoms_Å": ["Mo -1.46 -0.01 1.44", "N -0.09 -0.87 0.06", "N 0.02 -0.83 2.84", "N -2.92 -0.84 2.86", "N -2.93 -0.84 0.00", "N -1.44 1.69 0.00", "N -1.46 1.69 2.86", "N -0.09 -0.88 -2.90", "N 3.00 -0.88 0.04", "N 1.47 1.79 -2.91", "N 3.01 -0.89 -2.91", "N 1.46 1.79 0.04"]}, "change_in_the_cell's_moment_μB": {"PBEsol": 0.0, "r²SCAN": 0.6, "RPBE": 0.5}, "guest's_moment_μB": {"PBEsol": 0.0, "r²SCAN": 0.0, "RPBE": 0.0}, "Bader_charges_and_volumes_in_PBEsol": "Mo +1.13 e and 12.1 Å³; the perfect host's N -1.57 e and 9.6 Å³; the perfect host's Ta +1.57 e and 11.6 Å³", "elastic_dipole_eV": {"PBEsol": [-7.2, -6.8, -25.5, 0.0, -0.1, 0.0], "r²SCAN": [-6.7, -6.9, -24.0, 0.1, -0.1, -0.4], "RPBE": [-5.9, -5.6, -23.4, 0.1, -0.1, 0.0]}, "relaxation_volume_Å3": {"PBEsol": -5.5, "r²SCAN": -5.3, "RPBE": -5.5}}, "saddle": {"structure_in_PBEsol": {"point_group_within_0.04_Å": "mm2", "in_words": "One Mo lies between the sites, with 2 N at 1.91 Å. A site of Ta, which in the perfect crystal has 6 neighbours at a mean 2.22 Å, is empty, with 6 N at 2.28 to 2.39 Å from its middle. A second has the same distances.", "nearest_atoms_Å": ["Mo 0.00 0.03 0.00", "N 0.00 -0.96 -1.63", "N 0.00 -0.96 1.63", "N -1.42 1.75 -1.45", "N 1.42 1.75 -1.45", "N -1.42 1.75 1.45", "N 1.42 1.75 1.45", "N -3.01 -0.91 -1.49", "N 3.01 -0.91 -1.49", "N -3.01 -0.91 1.49", "N 3.01 -0.91 1.49"]}, "change_in_the_cell's_moment_μB": {"PBEsol": 0.0, "r²SCAN": 1.8, "RPBE": 1.3}, "guest's_moment_μB": {"PBEsol": 0.0, "r²SCAN": 0.8, "RPBE": 0.5}, "Bader_charges_and_volumes_in_PBEsol": "Mo +1.20 e and 14.5 Å³", "elastic_dipole_eV": {"PBEsol": [-3.9, 10.0, -14.5, 0.0, 0.0, 0.0], "r²SCAN": [-2.2, 10.9, -12.8, 0.0, 0.0, 0.0], "RPBE": [-1.6, 11.5, -12.1, 0.0, 0.0, 0.0]}, "relaxation_volume_Å3": {"PBEsol": -0.9, "r²SCAN": -0.3, "RPBE": -0.1}}, "hop": {"largest_moves_between_its_ends": "Mo by (3.0, 0.0, 0.0) Å", "barrier_eV": {"PBEsol": 3.76, "r²SCAN": 3.73, "RPBE": 3.42}, "migration_dipole_eV": {"PBEsol": [3.1, 17.0, 11.0, 0.0, 0.0, 0.0], "r²SCAN": [4.5, 17.7, 11.2, 0.0, 0.0, 0.0], "RPBE": [4.1, 17.2, 11.4, 0.0, 0.0, 0.0]}, "migration_volume_Å3": {"PBEsol": 4.6, "r²SCAN": 5.0, "RPBE": 5.5}, "slopes_of_the_barrier": {"meV_per_%_of_biaxial_strain": {"(0 0 1)": {"PBEsol": -161, "r²SCAN": -184, "RPBE": -175}}, "meV_per_%_of_strain_under_uniaxial_stress": {"[1 0 0]": {"PBEsol": 34, "r²SCAN": 20, "RPBE": 23}, "[1 1 0], [0 1 0]": {"PBEsol": -102, "r²SCAN": -108, "RPBE": -104}}}, "classical_rates_with_an_assumed_prefactor_of_1e13_per_s": {"at_400_°C": {"log10_of_hops_per_s": {"PBEsol": -15.2, "r²SCAN": -14.9, "RPBE": -12.6}, "factor_at_1_GPa_of_pressure": {"PBEsol": 0.61, "r²SCAN": 0.58, "RPBE": 0.56}, "range_of_the_methods_in_decades": 2.6}}}, "agreement_of_the_methods": "Each of the defect's volumes and slopes has 3 methods. Of the 6 that aren't close to zero, they agree on every sign, and their range is a median 14% of the largest size. With PBEsol on 6×6×6 k-points, the migration volume is 4.6 Å³ against 4.6, which differs by 0% of the host's volume per atom. Its dipole's components change by up to 0.1 eV and its principal values by 0.1, of at most 17.0. The barrier there is 3.76 eV again.", "series_in_PBEsol": {"hydrostatic_pressure": {"volume_change_%": [-1.5, 0.0, 1.5], "pressure_GPa": [5.57, 0.0, -5.19], "lowest_form": {"mean_distance_from_Mo_to_its_6_nearest_N_Å": [2.188, 2.198, 2.209], "mean_distance_from_an_empty_site_of_Ta_to_its_neighbours_Å": [2.299, 2.317, 2.336]}, "saddle": {"mean_distance_from_Mo_to_its_2_nearest_N_Å": [1.902, 1.906, 1.909], "mean_distance_from_an_empty_site_of_Ta_to_its_neighbours_Å": [2.314, 2.332, 2.351]}, "barrier_eV": [3.916, 3.763, 3.606]}, "biaxial_strain_on_(0 0 1)": {"strain_%": [-2.0, -1.0, 0.0, 1.0, 2.0], "stress_GPa": [-17.87, -8.59, 0.0, 7.93, 15.24], "volume_change_per_unit_strain": 1.63, "lowest_form": {"mean_distance_from_Mo_to_its_6_nearest_N_Å": [2.178, 2.188, 2.198, 2.209, 2.22], "mean_distance_from_an_empty_site_of_Ta_to_its_neighbours_Å": [2.283, 2.301, 2.317, 2.335, 2.353]}, "saddle": {"mean_distance_from_Mo_to_its_2_nearest_N_Å": [1.902, 1.903, 1.906, 1.908, 1.911], "mean_distance_from_an_empty_site_of_Ta_to_its_neighbours_Å": [2.299, 2.316, 2.332, 2.349, 2.365]}, "barrier_eV": [4.042, 3.913, 3.763, 3.591, 3.398]}, "uniaxial_stress_along_[1 0 0]_unless_another_is_named": {"strain_%": [-1.0, 0.0, 1.0], "stress_GPa": [-6.01, 0.0, 5.63], "volume_change_per_unit_strain": 0.58, "lowest_form": {"direction": ["[1 0 0]", null, "[1 1 0]"], "mean_distance_from_Mo_to_its_6_nearest_N_Å": [2.195, 2.198, 2.203], "mean_distance_from_an_empty_site_of_Ta_to_its_neighbours_Å": [2.311, 2.317, 2.323]}, "saddle": {"direction": ["[1 0 0]", null, "[1 1 0]"], "mean_distance_from_Mo_to_its_2_nearest_N_Å": [1.906, 1.906, 1.907], "mean_distance_from_an_empty_site_of_Ta_to_its_neighbours_Å": [2.327, 2.332, 2.338]}, "barrier_eV": [3.728, 3.763, 3.661]}}, "run_times": ["PBEsol relaxation and search for lower states of the perfect supercell, in the DFT code, 2 runs (96 atoms): 102 to 405 s each on 32 vCPUs (AMD EPYC, Intel Xeon).", "PBEsol relaxation and search for lower states, in the DFT code, in which at least one calculation stopped for want of memory, 2 runs (95 atoms): 764 to 813 s each on 32 vCPUs (AMD EPYC, Intel Xeon).", "PBEsol relaxation and search for lower states, in the DFT code, 2 runs (95 atoms): 2,502 to 4,880 s each on 32 vCPUs (AMD EPYC, Intel Xeon).", "PBEsol relaxations and searches for lower states under strain of the perfect supercell, in the DFT code, 4 runs (96 atoms): 244 to 981 s each on 32 vCPUs (AMD EPYC, Intel Xeon).", "PBEsol relaxations and searches for lower states under strain, in the DFT code, in which at least one calculation stopped for want of memory, 3 runs (95 atoms): 734 to 865 s each on 32 vCPUs (AMD EPYC 9755, Intel Xeon).", "PBEsol relaxations and searches for lower states under strain, in the DFT code, 3 runs (95 atoms): 2,209 to 4,996 s each on 32 vCPUs (AMD EPYC, Intel Xeon).", "PBEsol saddle search, in the DFT code (95 atoms): 749 s on 32 vCPUs (AMD EPYC).", "PBEsol saddle search and search for lower states, in the DFT code, 2 runs (95 atoms): 2,550 to 2,666 s each on 32 vCPUs (AMD EPYC, Intel Xeon).", "PBEsol saddle searches and searches for lower states under strain, in the DFT code, 3 runs (95 atoms): 2,129 to 12,881 s each on 32 vCPUs (AMD EPYC, Intel Xeon).", "r²SCAN relaxation and search for lower states of the perfect supercell, in the DFT code (96 atoms): 177 s on 32 vCPUs (AMD EPYC).", "r²SCAN relaxation and search for lower states, in the DFT code, in which at least one calculation stopped for want of memory (95 atoms): 1,257 s on 32 vCPUs (Intel Xeon).", "r²SCAN relaxation and search for lower states, in the DFT code (95 atoms): 5,042 s on 32 vCPUs (AMD EPYC).", "r²SCAN saddle search and search for lower states, in the DFT code (95 atoms): 3,155 s on 32 vCPUs (AMD EPYC 9755).", "RPBE relaxation and search for lower states of the perfect supercell, in the DFT code (96 atoms): 99 s on 32 vCPUs (AMD EPYC).", "RPBE relaxation and search for lower states, in the DFT code, in which at least one calculation stopped for want of memory (95 atoms): 2,263 s on 32 vCPUs (Intel Xeon).", "RPBE relaxation and search for lower states, in the DFT code (95 atoms): 3,874 s on 32 vCPUs (AMD EPYC).", "RPBE saddle search and search for lower states, in the DFT code (95 atoms): 1,927 s on 32 vCPUs (AMD EPYC 9755).", "PBEsol saddle search and search for lower states, in the DFT code, in which at least one calculation stopped for want of memory (95 atoms): 2,788 s on 32 vCPUs (AMD EPYC 9755)."]}